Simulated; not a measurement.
{"property": "XPS core-level shifts at a defect", "host": "Hf₀.₅Zr₀.₅O₂ in hafnia's polar orthorhombic form, with Hf and Zr in alternate (001) planes", "formula": "HfZrO4", "space_group": "Pc", "defect": "Si on a site of Hf next to Si on a site of Hf", "symbol": "Si_Hf–Si_Hf(0)", "charge": 0, "series": ["Core-level shifts of Si in Hf₀.₅Zr₀.₅O₂ in hafnia's polar orthorhombic form, with Hf and Zr in alternate (001) planes", "Core-level shifts of the host's atoms around a guest on a site of Hf next to Si on a site of Hf in Hf₀.₅Zr₀.₅O₂ in hafnia's polar orthorhombic form, with Hf and Zr in alternate (001) planes"], "method": "Every value is calculated by DFT, and not measured, in the plane-wave PAW program VASP 6.6.1. The cell has 144 sites, on a lattice from r²SCAN in our DFT code, with one mean-value k-point, a cutoff of 410 eV and the PAW files Hf_sv_GW, O, Si_GW and Zr_sv. The start is the lowest state of this charge in an earlier search of many sites, shapes and spins, in r²SCAN and HSE06. Its relaxation is in the meta-GGA r²SCAN, as a closed shell. That state's bonds, charges and core levels are used to choose at most three atoms, within 5.5 Å of the defect. On that structure, r²SCAN, the screened hybrid HSE06 and the GGA PBEsol give each one's binding energy as the difference of two total energies (ΔSCF), without and with a whole core hole. Its electron leaves the cell, the valence electrons relax, and the atoms and the other core electrons are held. The hole has no spin, and there is no spin–orbit coupling. Such an energy holds a constant of the PAW file, so only its shift is given, from a reference in the same supercell. Our own code aligns each cell with the perfect one by its far atoms' core levels, and takes out the potential of a charged defect's images, as Kumagai and Oba's point charges (Phys. Rev. B 89, 195205) in the crystal's calculated static permittivity. Bader charges are from critic2, with the smooth valence density summed in the whole density's basins, so they can differ from all-electron ones. The warm-ups start from neutral atoms' density, which in a charged cell draws a harmless warning from VASP's mixer (BRMIX).", "definitions": "A positive shift is to a higher binding energy. It's that between two peaks of one sample, with one Fermi level, in the limit of few defects. A defect that moves the Fermi level also moves all the peaks together, which isn't counted. A charged defect's own potential is counted, with no screening by free carriers or by a nearby defect of the other sign. The initial-state part is from the Kohn–Sham core level in the ground state, and the screening part is the rest, which is negative where the electrons screen the hole better than at the reference. The final state is the one that an SCF with a closed shell reached, and there are no satellites, widths or intensities. Few atoms lie beside a dilute defect, so a shift doesn't show that its peak could be seen. A small v is a vacancy.", "lab_check": "This method missed its lab check, whose mark was a mean miss of 25%. On 36 shifts of a host's atom with one or two known bonds changed, r²SCAN's mean miss was 0.63 eV, or 56% of the measured shifts' mean size (59% in HSE06 and 52% in PBEsol). Of the 34 that were measured at 0.3 eV or more, it gave 33 the right sign and 1 almost no shift, but it gave the smaller shift of Si–H in silicon the wrong sign. All are lines of O, C, Si, Ge or As, so no metal's line was checked, and none was measured at a lone defect in a bulk crystal. They are of the same bond at a surface, at an interface or in a film, where its strain, screening and charge differ. Our shift was too large in 13 of the 14 where our defect was charged (mostly O–H), and too small in 15 of the 22 where it was neutral. On 6 shifts between two forms of a guest, mostly in heavily doped or implanted samples, r²SCAN's mean miss was 2.55 eV (89%), with every sign right. Most of that miss is from two shifts in SiO₂ between forms of opposite charge, which it made about 2.5 times too large.", "known_error": "In our tests in r²SCAN, a cell about twice as large moved 35 shifts at 16 charged defects by a mean 0.02 eV (1.5% of their mean size) and at most 0.08, and 12 shifts at 6 neutral ones by a mean 0.04 eV (6%) and at most 0.15, at a deep defect in silicon. A cutoff of 600 eV with harder PAW files for the light elements moved 20 shifts by a mean 0.01 eV (0.7%). Like atoms' core levels in the perfect cells differ by up to 0.04 eV, and mostly by under 0.01, so a shift of under 0.1 eV means little. Searching 61 defects again, with three times the random moves, found a lower state at 7 of their 183 stable charges (4%).", "notes": ["In our tests on a few gas molecules, the frozen core of this PAW file for Si made Si 2p shifts about 10% larger than all-electron ΔSCF's in PySCF with bonds to F or Cl, and about 20% with bonds to O."], "lines": [{"line": "Si 2p", "atom": "Si1", "which": "the defect's own Si", "neighbours_in_r²SCAN": "5 O at 1.71 to 1.86 Å", "Bader_charge_in_r²SCAN_e": 3.19, "against": "the line of Si_Hf(0) in the same crystal", "shift_eV": {"r²SCAN": -0.16, "HSE06": -0.2, "PBEsol": -0.15}, "agreement_between_methods": "The three methods agree on the sign. They span 0.05 eV, or 29% of their mean size.", "parts_in_r²SCAN_eV": {"initial_state": 0.11, "screening": -0.27}, "alignment_and_images_included_in_r²SCAN_eV": -0.1, "reference_sites_in_r²SCAN": [{"neighbours": "4 O at 1.62 to 1.71 Å and 1 Zr at 2.93 Å", "Bader_charge_e": 3.17}]}, {"line": "Si 2p", "atom": "Si2", "which": "the defect's own Si", "neighbours_in_r²SCAN": "5 O at 1.70 to 1.87 Å", "Bader_charge_in_r²SCAN_e": 3.18, "against": "the line of Si_Hf(0) in the same crystal", "shift_eV": {"r²SCAN": -0.22, "HSE06": -0.26, "PBEsol": -0.21}, "agreement_between_methods": "The three methods agree on the sign. They span 0.05 eV, or 22% of their mean size.", "parts_in_r²SCAN_eV": {"initial_state": 0.02, "screening": -0.24}, "alignment_and_images_included_in_r²SCAN_eV": -0.1, "reference_sites_in_r²SCAN": [{"neighbours": "4 O at 1.62 to 1.71 Å and 1 Zr at 2.93 Å", "Bader_charge_e": 3.17}]}, {"line": "O 1s", "atom": "O5", "which": "the O whose bonds the defect changes most, or one of several such, which is on or near a site of its own, 1.7 Å from the nearest part of the defect", "neighbours_in_r²SCAN": "1 Si at 1.71 Å and 2 Zr at 2.07 to 2.23 Å", "Bader_charge_in_r²SCAN_e": -1.43, "against": "the line of O on the same kind of site in the perfect crystal", "shift_eV": {"r²SCAN": -0.36, "HSE06": -0.42, "PBEsol": -0.34}, "shift_from_the_mean_line_of_all_its_sites_eV": {"r²SCAN": -0.13, "HSE06": -0.18, "PBEsol": -0.11}, "agreement_between_methods": "The three methods agree on the sign. They span 0.08 eV, or 21% of their mean size.", "parts_in_r²SCAN_eV": {"initial_state": -0.59, "screening": 0.23}, "alignment_and_images_included_in_r²SCAN_eV": -0.15, "reference_sites_in_r²SCAN": [{"share": 0.25, "neighbours": "2 Hf at 2.12 to 2.24 Å and 2 Zr at 2.15 to 2.26 Å", "Bader_charge_e": -1.34, "shift_from_the_mean_eV": 0.21}, {"is_this_atom's": true, "share": 0.25, "neighbours": "2 Hf at 2.13 to 2.25 Å and 2 Zr at 2.13 to 2.26 Å", "Bader_charge_e": -1.34, "shift_from_the_mean_eV": 0.23}, {"share": 0.25, "neighbours": "2 Hf at 2.04 to 2.13 Å and 1 Zr at 2.17 Å", "Bader_charge_e": -1.32, "shift_from_the_mean_eV": -0.22}, {"share": 0.25, "neighbours": "2 Zr at 2.04 to 2.16 Å and 1 Hf at 2.13 Å", "Bader_charge_e": -1.32, "shift_from_the_mean_eV": -0.22}]}], "structure_in_r²SCAN": {"shape": "One Si lies 0.30 Å from a 7-fold site of Hf, with 5 O at 1.71 to 1.86 Å. One Si lies on a 7-fold site of Hf, with 5 O at 1.70 to 1.87 Å. Those two atoms are 3.91 Å apart. Of the host's other atoms, these have drawn apart: Hf–O from 2.25 to 2.96 Å.", "largest_force_eV_per_Å": 0.03, "triplet_above_the_closed_shell_at_this_structure_and_k_point_eV": 4.43, "nearest_and_most_shifted_atoms": {"columns": "atom, x, y and z (Å from the defect's middle), Bader charge (e), and initial-state shift (eV; Hf 4f, O 1s, Si 2p and Zr 3d) from its own site in the perfect crystal, or for one of the defect's own atoms from its reference", "rows": ["Si1 1.338 1.422 0.041 +3.19 +0.11", "Si2 -1.338 -1.422 -0.041 +3.18 +0.02", "O3 -2.295 -2.661 -0.705 -1.50 +0.18", "O4 0.361 2.610 -0.709 -1.49 +0.17", "O5 -0.953 -0.358 -1.326 -1.43 -0.59", "O6 1.769 2.177 1.574 -1.46 +0.09", "O7 -0.886 -2.052 1.543 -1.47 +0.33", "O8 1.734 0.235 -1.205 -1.45 -0.19", "O9 0.153 0.405 0.969 -1.43 -0.37", "O10 -2.506 -0.300 0.841 -1.45 -0.15", "O11 2.868 2.198 -0.669 -1.41 +0.05", "O12 0.218 -2.244 -0.663 -1.40 +0.08", "O13 2.623 -0.207 1.205 -1.32 -0.16", "O14 -3.382 0.132 -1.568 -1.24 -0.76", "O15 -0.880 2.883 1.784 -1.30 -0.01", "O16 -3.496 -2.889 1.781 -1.30 +0.09", "Zr17 -1.691 -3.808 2.488 +2.68 +0.35", "Hf18 -4.109 1.178 -0.071 +2.64 -0.37", "Zr19 -4.411 -1.199 -2.611 +2.66 -0.38", "O20 -5.806 0.146 -1.273 -1.32 -0.31"]}, "references": {"Si_Hf(0)": "One Si lies between the sites, with 4 O at 1.62 to 1.71 Å and 1 Zr at 2.93 Å. A 7-fold site of Hf is empty, 1.30 Å from the Si."}, "primitive_cell_Å": ["0.0000 5.0511 0.0000", "-0.0077 0.0000 5.0781", "5.2654 0.0000 -0.0080"], "supercell_matrix": [[-2, 1, -1], [1, -2, -1], [-1, -2, 1]], "nearest_image_Å": 12.5}, "run_times": ["r²SCAN relaxation in VASP, with core levels and a triplet's single point, 2 runs (144 atoms): 950 to 1,143 s each on 16 vCPUs (AMD EPYC, Intel Xeon).", "r²SCAN relaxation of the perfect cell in VASP, with core levels (144 atoms): 748 s on 16 vCPUs (AMD EPYC).", "r²SCAN single point in VASP, and its Bader charges in critic2, 3 runs (144 atoms): 155 to 244 s each on 16 vCPUs (AMD EPYC, Intel Xeon).", "r²SCAN single points without a core hole and with each, in VASP, from a semilocal warm-up, 3 runs (144 atoms): 381 to 1,071 s each on 16 vCPUs (AMD EPYC).", "HSE06 single point without a core hole, in VASP, from a semilocal warm-up, 3 runs (144 atoms): 1,209 to 1,648 s each on 16 vCPUs (AMD EPYC, Intel Xeon).", "HSE06 single point with a core hole, in VASP, from a semilocal warm-up, 8 runs (144 atoms): 953 to 2,136 s each on 16 vCPUs (AMD EPYC, Intel Xeon).", "PBEsol single points without a core hole and with each, in VASP, from a semilocal warm-up, 3 runs (144 atoms): 263 to 472 s each on 16 vCPUs (AMD EPYC, Intel Xeon).", "PBEsol single point without a core hole, in VASP, from a semilocal warm-up (144 atoms): 122 s on 16 vCPUs (AMD EPYC)."]}